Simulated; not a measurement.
{"formula": "Na2TlHgF8", "space_group": "P-1", "property": "band gap", "method": {"name": "HSE06, without phonons or spin–orbit coupling, but for the values that name the coupling", "program": "dft", "known_error": "We have no test on such magnets, and in our tests on 44 magnetic insulators of 3d metals HSE06 missed the measured gap by 0.7 eV on average."}, "notes": ["Whether the gap is direct is judged in the zone of the magnetic cell, which is twice as large as the crystal's primitive cell and folds its bands.", "That is with the moments along c, and is only an estimate, since a magnet's band edges may be other states in the two methods.", "The remaining notes are on the crystal's structure and ground state.", "r²SCAN can choose the wrong magnetic order, or give one to a crystal that really has none."], "caution": "The crystal's structure or ground state is in some doubt; see the notes after the results.", "structure": {"cell": {"a": 3.817, "b": 5.436, "c": 7.824, "alpha": 84.88, "beta": 89.66, "gamma": 86.32}, "sites": [["Na", "2i", 0.4992, 0.4996, 0.7545], ["Tl", "1a", 0, 0, 0], ["Hg", "1b", 0, 0, 0.5], ["F", "2i", 0.0257, 0.2553, 0.7794], ["F", "2i", 0.0375, 0.2211, 0.2694], ["F", "2i", 0.4398, 0.7584, 0.4806], ["F", "2i", 0.4872, 0.7664, 0.9729]], "relaxed_in": "r²SCAN", "starting_structure": "a calculated one from the Alexandria database"}, "values": {"band_gap_eV": 2.25, "gap_type": "indirect, but nearly direct", "least_direct_gap_eV": 2.27, "band_gap_with_spin_orbit_eV": 2.21, "sizes_of_the_largest_moments_within_atomic_spheres_μB": {"Hg": 0.35, "F": 0.17}}, "ground_state": {"method": "r²SCAN", "program": "dft", "energy_above_hull_meV_per_atom": 21, "band_gap_eV": 0.98, "band_gap_with_spin_orbit_eV": 0.94, "magnetic_order": "antiferromagnetic", "kind_of_order_is_decided_in_this_method": false}, "notes_on_the_results": {"notes": ["The gap with spin–orbit coupling is HSE06's, less the 0.04 eV that the coupling takes from the gap in r²SCAN on this structure.", "The remaining notes are on the crystal's structure and ground state.", "The magnetic order is undecided, since the lowest states are too close to rank with confidence.", "The gap depends on the order: in r²SCAN and on the same k-points, another state, with a net moment of 1.0 μB per formula unit, has a gap that is 0.12 eV narrower."]}, "run_times": {"this_property": ["HSE06 single point with band energies (24 atoms, 24 k-points, bands at 8 k-points, spin-polarised): 2.0 min on 16 vCPUs (Intel Xeon)."]}}